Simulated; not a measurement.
{"formula": "Ni2CoCl6", "space_group": "C2/m", "property": "magnetic ground state among collinear orders", "method": {"name": "r²SCAN+U+rVV10 (U = 2.4 eV on Ni and 2.3 eV on Co)", "program": "dft", "known_error": "On oxides and halides with a U in our tests, it told rightly whether a magnet has a net moment or is an antiferromagnet in 158 of 184, missed measured ordered moments by 0.3 μB on average, and gave an order to 10 of 11 that really have none. Its competing phases and elements may have used any of our builds. Put on one zero, their energies agreed within 0.13 meV per atom in nine of ten, but about one magnetic run in fifty ended in another state."}, "notes": ["The moments are spins alone, and a site's is that within a sphere whose radius is about 0.4 of its atom's shortest bond.", "A label such as Cl1 counts that element's sites, in the structure's order.", "In our tests on five chlorides and bromides, the gap in r²SCAN with a U was up to 1.5 eV too narrow."], "caution": "Some of these results are doubtful; see the notes after them.", "structure": {"cell": {"a": 12.974, "b": 3.494, "c": 8.344, "beta": 105.53}, "sites": [["Ni", "4i", 0.3326, 0, 0.6649], ["Co", "2a", 0, 0, 0], ["Cl", "4i", 0.0357, 0, 0.3033], ["Cl", "4i", 0.2993, 0, 0.3675], ["Cl", "4i", 0.365, 0, 0.9626]], "relaxed_in": "r²SCAN+U+rVV10 (U = 2.4 eV on Ni and 2.3 eV on Co)", "starting_structure": "a calculated one from the Alexandria database"}, "values": {"magnetic_order": "antiferromagnetic", "kind_of_order_is_decided_in_this_method": true, "net_moment_μB_per_formula_unit": 0.0, "site_moments_μB": {"Ni": [1.67, -1.67], "Co": [2.66, -2.66], "Cl1": [0.13, -0.13], "Cl2": [0.13, -0.13], "Cl3": [0.12, -0.12]}, "list_of_orders": [{"order": "the ground state's order (spins opposed in none of the Ni–Ni pairs at 3.47 Å, none of the Co–Ni pairs at 3.51 Å and all of the Ni–Ni pairs at 5.73 Å)", "energy_meV_per_magnetic_atom": -1.1}, {"order": "parallel spins", "energy_meV_per_magnetic_atom": 0}, {"order": "spins opposed in all of the Ni–Ni pairs at 3.47 Å, none of the Co–Ni pairs at 3.51 Å and none of the Ni–Ni pairs at 5.73 Å", "energy_meV_per_magnetic_atom": 2.7}, {"order": "Co opposed to Ni (spins opposed in none of the Ni–Ni pairs at 3.47 Å, all of the Co–Ni pairs at 3.51 Å and none of the Ni–Ni pairs at 5.73 Å)", "energy_meV_per_magnetic_atom": 4.4}]}, "ground_state": {"method": "r²SCAN+U+rVV10", "program": "dft", "energy_above_hull_meV_per_atom": 1}, "notes_on_the_results": {"notes": ["By their coarse meshes of k-points, the list's energies can be several meV off.", "Spins are parallel out to 3.51 Å, and opposed in all of the Ni–Ni pairs at 5.73 Å and in all of the Co–Ni pairs at 5.74 Å.", "This is the lowest state found from 19 collinear starts. The list's distances and energies, per Ni or Co atom, are from rougher runs with fewer k-points, on the structure relaxed from parallel spins. With the full k-points, and relaxed only where that promised a gain, this state lies 1.1 meV per Ni or Co atom below parallel spins. Relaxing this order promised next to no gain, so its structure is the one to which the parallel start relaxed. The list leaves out further states, from +3.2 up.", "The electrons with a U may settle in several states, and this is the lowest that a search found in this cell."]}}